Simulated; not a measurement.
{"formula": "Ho2(CO3)(OH)4", "space_group": "P2_1/c", "property": "relaxed structure and formation energy", "method": {"name": "r²SCAN+rVV10", "program": "our DFT code", "known_error": "On molecular and organic crystals with hydrogen in our tests, none with a Hubbard U, it put 14 formation energies 0.1 eV per atom below their measured enthalpies, and made volumes 5% too small, on average. Its competing phases and elements may have used any of our builds. Put on one zero, their energies agreed within 0.13 meV per atom in nine of ten, but about one magnetic run in fifty ended in another state."}, "notes": ["A learned potential took the relaxation's first steps, and DFT finished it. No distortion of lower symmetry was looked for, except any that an order of spins or orbitals brings, so the crystal may be unstable against one.", "The hull is built from a list of measured and predicted phases of these elements, in the same method. Most of those were relaxed by a learned potential and then loosely by DFT, which in a few left the potential's cell as it was.", "The formation energy leaves out zero-point energy, which matters with so much hydrogen.", "A label such as Ho1 counts that element's sites, in the structure's order.", "Our list of phases has no other structure of this formula, so none was compared.", "Ho is calculated as trivalent, with its 4f electrons held in the core, so their moment and levels are left out. Its PAW file is pslibrary's, regenerated with an added f projector that was set by agreement with VASP.", "Holding 4f in the core leaves false steps in formation energy from one lanthanide to the next. In our tests against measurement, and relative to La₂O₃, the sesquioxides in plain r²SCAN are bound too weakly by 0.4 eV for each Pr, 0.25 for Nd and 0.1 for Sm, and too strongly by up to 0.1 for Tb to Er and 0.2 for Tm. Gd's and Lu's, with 4f in the valence, are 0.15 and 0.2 too weak on that scale. The steps are smaller in alloys. The energy above the hull mostly cancels these steps. A frozen 4f shell overstates the lanthanides' contraction. In our r²SCAN tests against measured cells, insulators' volumes were typically 2% too large with Pr or Nd and 1 to 2% too small with Dy to Tm, against 0.5% too large with Y, La or Lu.", "The gap in r²SCAN+rVV10 is usually too narrow, but the 4f levels that are left out, above all Pr's and Tb's, can really lie inside a wide gap, and make the real one narrower still."], "structure": {"cell": {"a": 6.205, "b": 5.94, "c": 15.198, "beta": 96.96}, "sites": [["Ho", "4e", 0.0789, 0.2383, 0.318], ["Ho", "4e", 0.0917, 0.2519, 0.5655], ["H", "4e", 0.2719, 0.6711, 0.0768], ["H", "4e", 0.3142, 0.5282, 0.4454], ["H", "4e", 0.3248, 0.5022, 0.6974], ["H", "4e", 0.3309, 0.5457, 0.2131], ["C", "4e", 0.4007, 0.5739, 0.8826], ["O", "4e", 0.1208, 0.6318, 0.059], ["O", "4e", 0.171, 0.028, 0.1897], ["O", "4e", 0.1756, 0.0467, 0.947], ["O", "4e", 0.1943, -0.0051, 0.7337], ["O", "4e", 0.1938, 0.6134, 0.8736], ["O", "4e", 0.4555, 0.1219, 0.3562], ["O", "4e", 0.4651, 0.2218, 0.5851]], "relaxed_in": "r²SCAN+rVV10", "before_relaxation": {"source": "a calculated one from the Materials Project", "space_group": "P2_1/c", "cell": {"a": 6.305, "b": 6.035, "c": 15.466, "beta": 96.98}, "sites": [["Ho", "4e", 0.0788, 0.2363, 0.3185], ["Ho", "4e", 0.0889, 0.2497, 0.5654], ["H", "4e", 0.2795, 0.6684, 0.0714], ["H", "4e", 0.3093, 0.5266, 0.4469], ["H", "4e", 0.3131, 0.5133, 0.6956], ["H", "4e", 0.3224, 0.5323, 0.2085], ["C", "4e", 0.4024, 0.5752, 0.8827], ["O", "4e", 0.1274, 0.632, 0.0577], ["O", "4e", 0.1627, 0.0275, 0.1891], ["O", "4e", 0.1727, 0.0507, 0.9479], ["O", "4e", 0.1879, 0.002, 0.7314], ["O", "4e", 0.1966, 0.6121, 0.8763], ["O", "4e", 0.4548, 0.1197, 0.3555], ["O", "4e", 0.4636, 0.2224, 0.5871]]}}, "values": {"formation_energy_eV_per_atom": -2.305, "energy_above_hull_meV_per_atom": 0, "band_gap_eV": 5.67, "gap_is_direct": false, "least_direct_gap_eV": 5.73, "density_g_per_cm3": 5.47, "volume_Å3_per_atom": 9.93, "magnetic_order_without_4f_moments": "none", "dimensions_of_bonding": 3, "is_polar": false, "nearest_neighbours_Å": {"H–O": 0.96, "C–O": 1.27, "Ho–O": 2.21}, "neighbours": {"Ho1": "8 O at 2.21 to 2.45 Å [1 more O at 3.30 Å]", "Ho2": "7 O at 2.25 to 2.40 Å [1 more O at 2.98 Å]", "H1 and H4": "1 O at 0.97 Å, facing 1 O at 1.85 to 1.89 Å (O–H···O 152 to 164°)", "H2": "1 O at 0.97 Å, facing 1 O at 2.11 Å (O–H···O 158°)", "H3": "1 O at 0.96 Å, facing 1 O at 2.79 Å (O–H···O 129°, beyond van der Waals contact)", "C": "3 O (1 at 1.27, 1 at 1.29 and 1 at 1.30 Å)", "O1, O2 and O3": "1 H at 0.96 to 0.97 Å and 3 Ho at 2.27 to 2.45 Å", "O4": "1 H at 0.97 Å and 2 Ho at 2.21 and 2.26 Å (Ho–O–Ho 111°)", "O5": "1 C at 1.30 Å and 2 Ho at 2.25 and 2.33 Å", "O6 and O7": "1 C at 1.27 to 1.29 Å and 1 Ho at 2.31 to 2.44 Å"}, "shortest_distances_of_other_pairs_Å": {"Ho–Ho": 3.63}, "lowest_mixture_of_other_formulas": [{"formula": "Ho(OH)3", "space_group": "P6_3/m", "share_of_atoms": 0.5, "formation_energy_eV_per_atom": -2.179, "structure_is_from": "the Materials Project"}, {"formula": "Ho(CO3)(OH)", "space_group": "P2_12_12_1", "share_of_atoms": 0.5, "formation_energy_eV_per_atom": -2.414, "structure_is_by_analogy": true}], "energy_above_that_mixture_meV_per_atom": -8}, "notes_on_the_results": {"notes": ["Through its 8 O, Ho1 shares edges with 5 Ho and 1 C, and a corner with 1 Ho. Through its 7 O, Ho2 shares edges with 5 Ho, and corners with 1 Ho and 2 C. Through its 3 O, C shares an edge with 1 Ho, and corners with 2 Ho.", "The formation energy is relative to hcp Ho (taken without spin, though weak 5d moments would lower that metal by about 20 meV per atom in r²SCAN with 4f frozen), H₂ molecules, graphite and O₂ molecules.", "The relaxed crystal is itself among the listed phases, one from the Materials Project, and the Materials Project or the COD lists a sample in its space group.", "No moments survive from a start with parallel spins.", "The band gap is indirect, from the zone-boundary point k = (0.5, 0, 0) to Γ. The least direct gap lies at Γ. Here k is in the reciprocal axes of the conventional cell."]}, "run_times": {"relaxation_and_ground_state": ["The learned potential PET-OMat, first guess at the structure, which DFT may not use (56 atoms): 10 s on 4 vCPUs (Intel Xeon).", "Our DFT code, r²SCAN+rVV10 single point, 2 runs (56 atoms): 24 s (18 k-points, spin-polarised) and 30 s (80 k-points) on 16 vCPUs (AMD EPYC).", "Our DFT code, r²SCAN+rVV10 relaxation (56 atoms, 18 k-points, 7 steps): 50 s on 16 vCPUs (Intel Xeon).", "Our DFT code, r²SCAN+rVV10 single point with band energies, 2 runs (56 atoms, 18 k-points): 20 s (bands at 25 k-points) and 25 s (bands at 58 k-points) on 16 vCPUs (AMD EPYC).", "Together these used 40 vCPU-minutes."]}}